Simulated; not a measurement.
{"formula": "LiLaIn2Cl6", "space_group": "C2/m", "property": "relaxed structure and formation energy", "method": {"name": "r²SCAN+rVV10", "program": "dft"}, "notes": ["A learned potential took the relaxation's first steps, and DFT finished it. No distortion of lower symmetry was looked for, except any that an order of spins or orbitals brings, so the crystal may be unstable against one.", "The hull is built from a list of measured and predicted phases of these elements, in the same method. Most of those were relaxed by a learned potential and then loosely by DFT, which in a few left the potential's cell as it was.", "A label such as Cl1 counts that element's sites, in the structure's order.", "The formation energy is relative to bcc Li, double hcp La, fcc In and Cl₂ molecules.", "Our list of phases has no other structure of this formula, so none was compared.", "The gap of a halide in r²SCAN+rVV10 is typically 25 to 35% too narrow, by our tests."], "structure": {"cell": {"a": 12.44, "b": 7.218, "c": 7.567, "beta": 125.14}, "sites": [["Li", "2a", 0, 0, 0], ["La", "2d", 0, 0.5, 0.5], ["In", "4i", 0.2644, 0, 0.7894], ["Cl", "4i", 0.2359, 0, 0.3267], ["Cl", "8j", 0.0555, 0.244, 0.8178]], "relaxed_in": "r²SCAN+rVV10", "before_relaxation": {"source": "a calculated one from the Alexandria database", "space_group": "C2/m", "cell": {"a": 12.753, "b": 7.435, "c": 7.576, "beta": 124.85}, "sites": [["Li", "2a", 0, 0, 0], ["La", "2d", 0, 0.5, 0.5], ["In", "4i", 0.2583, 0, 0.7867], ["Cl", "4i", 0.242, 0, 0.334], ["Cl", "8j", 0.0534, 0.2442, 0.812]]}}, "values": {"formation_energy_eV_per_atom": -1.901, "energy_above_hull_meV_per_atom": 77, "cohesive_energy_eV_per_atom": 3.8, "band_gap_eV": 3.19, "gap_is_direct": false, "least_direct_gap_eV": 3.31, "density_g_per_cm3": 3.52, "volume_Å3_per_atom": 27.78, "magnetic_order": "none", "dimensions_of_bonding": 3, "is_polar": false, "nearest_neighbours_Å": {"Li–Cl": 2.52, "La–Cl": 2.75, "In–Cl": 3.1}, "neighbours": {"Li": "6 Cl (2 at 2.52 and 4 at 2.56 Å) [LiCl₆ octahedron, angles 87 to 93°]", "La": "6 Cl (2 at 2.75 and 4 at 2.79 Å) [LaCl₆ octahedron, angles 83 to 97°]", "In": "7 Cl (5 at 3.10 to 3.31 and 2 at 3.71 Å) [2 more Cl at 3.96 Å]", "Cl1": "1 Li at 2.52 Å, 1 La at 2.75 Å and 3 In (1 at 3.31 and 2 at 3.71 Å)", "Cl2": "1 Li at 2.56 Å, 1 La at 2.79 Å and 2 In at 3.10 and 3.25 Å"}, "lowest_mixture_of_other_formulas": [{"formula": "LaCl3", "space_group": "P6_3/m", "share_of_atoms": 0.4, "formation_energy_eV_per_atom": -2.871, "structure_is_from": "the Materials Project"}, {"formula": "In7Cl9", "space_group": "Pa-3", "share_of_atoms": 0.356, "formation_energy_eV_per_atom": -1.137, "structure_is_from": "the Materials Project"}, {"formula": "LiCl", "space_group": "Fm-3m", "share_of_atoms": 0.2, "formation_energy_eV_per_atom": -2.126, "structure_is_from": "the Materials Project"}, {"formula": "In", "share_of_atoms": 0.044}], "energy_above_that_mixture_meV_per_atom": 77}, "notes_on_the_results": {"notes": ["Through its 6 Cl, Li shares edges with 6 In, and corners with 6 La and 2 In. Through its 6 Cl, La shares edges with 6 In, and corners with 6 Li and 2 In. Through its 7 Cl, In shares edges with 3 Li, 3 La and 4 In, and corners with 1 Li, 1 La and 2 In.", "No moments survive from a start with parallel spins.", "The band gap is indirect, from the zone-boundary point k = (0.5, 0.5, −0.5) to the zone-boundary point k = (1, 0, 0). The least direct gap lies at the zone-boundary point k = (1, 0, 0). Here k is in the reciprocal axes of the conventional cell."], "on_the_method": {"known_error": "On compounds with a large volume per atom in our tests, it missed measured formation enthalpies by 0.06 eV per atom and volumes by 1.7% on average. Its competing phases and elements may have used any of our builds. Put on one zero, their energies agreed within 0.13 meV per atom in nine of ten, but about one magnetic run in fifty ended in another state."}}, "run_times": {"relaxation_and_ground_state": ["The learned potential PET-MAD, first guess at the structure, which DFT may not use (10 atoms): 9 s on 4 vCPUs (AMD EPYC).", "r²SCAN+rVV10 single point (10 atoms, 36 k-points, spin-polarised): 21 s on 4 vCPUs (Intel Xeon).", "r²SCAN+rVV10 relaxation, 2 runs (10 atoms): 7 s (144 k-points, 2 steps) and 10 s (36 k-points, 7 steps) on 16 vCPUs (Intel Xeon).", "r²SCAN+rVV10 single point with band energies (10 atoms, 36 k-points, bands at 78 k-points): 11 s on 16 vCPUs (Intel Xeon).", "r²SCAN+rVV10 single point with band energies (10 atoms, 36 k-points, bands at 12 k-points): 12 s on 4 vCPUs (Intel Xeon).", "Together these used 10 vCPU-minutes."]}}